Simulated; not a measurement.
{"material": "amorphous Si₆₇B₃₃ oxynitride with 18% N", "nominal_atomic_percent": {"B": 12.3, "N": 11.29, "O": 51.44, "Si": 24.97}, "how_its_cells_were_made": "The learned potential PET-MAD-S 1.6 cooled 6 melts of about 102 atoms (starting temperature 4300 to 4500 K) at 120 K/ps, with its pressure corrected to DFT's, to 45% of their starting temperature, and then to 300 K in a few ps. VASP, in r²SCAN+rVV10 without spin, then relaxed each glass's atoms and volume at 0 K. Springs kept the hot anions from pairing. So fast a quench leaves more disorder than a real glass has, and the composition may really crystallise or unmix.", "caution": "Some of these results are doubtful; see the notes after them.", "cell": "Number 2 of 6. One cell's values scatter about the glass's.", "atoms_in_the_cell": {"B": 12, "N": 12, "O": 52, "Si": 26}, "structure": {"method": "A learned potential's quench, last relaxed in r²SCAN+rVV10 by our DFT code.", "cubic_cell_side_angstrom": 11.34, "positions_angstrom": {"B": [[9.92, 2.92, 8.45], [7.88, 9.27, 1.08], [7.93, 9.7, 3.53], [1.85, 10.44, 3.74], [2.09, 4.19, 7.08], [0.55, 2.91, 2.26], [5.39, 9.22, 10.28], [7.11, 5.61, 9.41], [0.55, 4.49, 0.45], [10.43, 7.33, 7.97], [9.79, 2.94, 3.6], [5.52, 3.88, 10.16]], "N": [[8.48, 10.44, 4.64], [10.98, 6.55, 9.05], [4.96, 7.81, 10.46], [6.04, 6.31, 6.01], [8.64, 9.64, 11.21], [4.8, 1.74, 6.26], [1.53, 5.02, 7.87], [9.92, 1.56, 4.02], [6.66, 5.32, 3.42], [8.33, 5.5, 10.01], [1.18, 1.83, 2.96], [11.27, 9.45, 10.06]], "O": [[6.03, 3.27, 1.48], [4.17, 6.88, 8.1], [0.21, 11.01, 7.84], [9.9, 4.22, 8.1], [4.5, 1.29, 11.29], [0.01, 5.51, 1.17], [2.69, 3.42, 6.24], [6.96, 1.2, 7.83], [2.26, 10.94, 10.46], [4.69, 10.17, 10.94], [8.39, 9.73, 2.24], [0.6, 4.52, 10.43], [11.01, 2.2, 8.05], [6.87, 8.94, 4.02], [6.76, 8.55, 0.94], [8.82, 3.8, 4.02], [4.41, 3.75, 10.97], [9.96, 7.52, 0.53], [6.52, 9.51, 9.55], [11.3, 7.77, 2.61], [9.58, 0.65, 6.5], [10.75, 8.56, 7.52], [9.2, 6.68, 7.59], [5.84, 5.14, 9.74], [4.77, 4.15, 4.88], [9.05, 10.2, 8.71], [7.51, 0.52, 10.24], [3.72, 2.33, 2.17], [2.45, 6.26, 10.08], [1.53, 8.79, 0.67], [2.91, 0.0, 1.46], [7.65, 8.43, 6.53], [10.73, 3.46, 2.73], [2.14, 9.19, 3.27], [6.86, 6.27, 8.13], [4.21, 6.59, 4.16], [0.52, 10.78, 3.93], [1.06, 3.38, 1.08], [9.21, 6.1, 2.7], [6.34, 2.83, 9.85], [2.82, 0.08, 3.89], [4.81, 4.34, 7.45], [6.34, 5.95, 0.83], [4.3, 5.07, 2.11], [0.66, 1.32, 5.74], [8.5, 6.12, 5.27], [6.21, 10.66, 6.2], [4.54, 7.66, 1.77], [7.4, 1.48, 5.28], [8.91, 2.36, 9.16], [2.23, 6.76, 2.33], [2.57, 8.65, 9.44]], "Si": [[8.81, 0.72, 5.05], [4.63, 2.65, 0.84], [11.07, 0.99, 7.01], [6.23, 0.99, 6.37], [9.53, 5.56, 8.91], [10.44, 6.63, 1.83], [4.38, 3.28, 6.21], [7.65, 6.8, 6.53], [5.92, 4.84, 1.95], [2.73, 1.13, 2.63], [0.24, 1.04, 4.17], [3.78, 6.52, 2.62], [7.21, 9.61, 5.52], [1.63, 9.44, 10.5], [1.12, 5.62, 9.33], [7.4, 1.79, 9.23], [7.88, 10.35, 9.84], [1.48, 8.18, 2.21], [5.3, 5.89, 7.5], [10.63, 9.87, 8.47], [3.6, 11.29, 0.0], [5.43, 5.59, 4.63], [3.56, 7.33, 9.55], [8.32, 5.34, 3.86], [10.07, 8.84, 11.05], [5.66, 7.41, 0.63]]}}, "density": {"method": "The volume that VASP's r²SCAN+rVV10 gave after the learned potential's quench.", "known_error": "It was 4% from the measured density (root mean square) in 45 oxide glasses and dense films.", "g_per_cm3": 2.12}, "thermal_conductivity": {"method": "Calculated by the harmonic theory of Allen and Feldman, in r²SCAN+rVV10 without spin, by our plane-wave PAW DFT code. That relaxed the cell's atoms again at its volume, to 0.003 eV/Å, and found its force constants by perturbation theory, at 500 eV and Γ. They were interpolated to 4×4×4 wavevectors, with the long-ranged forces of the Born charges. A mode's diffusivity sums its couplings to the others by the heat flux, and we gave that sum's delta function a Gaussian's standard deviation of 1.7 meV, which is four spacings of the lower half of the modes. The modes have Bose–Einstein statistics, and the structure is frozen at every temperature. Anharmonicity, the long free paths of sound waves, any electrons' heat and a film's interfaces are left out.", "known_error": "It usually reads low, and it failed its check on films. For about 55 bulk oxide glasses at room temperature, it gave a median 0.8 of the measured value, and 0.65 to 1.1 for eight in ten. About a quarter of those were measured as diffusivities, which we multiplied by our own heat capacities. For 19 oxide and nitride films the median was 0.8 too, but that range was 0.5 to 1.6, and it predicted the changes between one laboratory's films no better than assuming none. In–Zn and In–Ga–Zn oxides read 0.45 to 0.75, and no oxide of Hf or Zr could be checked. Other temperatures are nearly unchecked, and the cold values can be much lower still, as Si₃N₄'s was at 100 K.", "at_300_k_w_per_m_k": 0.758, "along_x_y_and_z_at_300_k_w_per_m_k": [0.714, 0.859, 0.701], "by_temperature_w_per_m_k": {"100 K": 0.362, "150 K": 0.506, "200 K": 0.613, "250 K": 0.695, "300 K": 0.758, "400 K": 0.848, "500 K": 0.907, "600 K": 0.947}}, "dielectric_response": {"method": "Perturbation theory in r²SCAN+rVV10 by our DFT code, on a shifted 2×2×2 mesh, with the ions' part from the harmonic modes at Γ. One soft mode can dominate that part in a cell.", "known_error": "These weren't themselves checked against measurements. In 356 oxide cells both constants were a median 2% above those of a method in VASP, whose static constant erred by about 25% against measured oxides. That one was 1.6 to 1.8 times too high for five of nine films with much La or Zr, and only 0.4 to 0.6 of the four highest measured constants, those of Nb₂O₅, SrTa₂O₆, LaLuO₃ and a bismuth borate.", "electronic_dielectric_constant": 2.33, "static_dielectric_constant": 4.17, "mean_born_charges_e": {"B": 2.12, "N": -1.89, "O": -1.64, "Si": 3.17}}, "notes_on_the_results": {"caution": ["In this cell, as last relaxed in r²SCAN+rVV10 by our DFT code, boron has only two neighbours within 2 Å at 1 of 12 sites. The learned potential's fast quench often leaves such atoms, which a real glass needn't have. In r²SCAN+rVV10, cells with them typically have a harmonic mode at 1,800 to 2,100 cm⁻¹, which cells without them lack."]}, "run_times": ["r²SCAN+rVV10 relaxation, perturbation theory with a field and Allen–Feldman sums in our DFT code (102 atoms): 425 s on 16 vCPUs (AMD EPYC)."]}